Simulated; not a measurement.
{"formula": "PtH2Cl6", "space_group": "C2/c", "property": "refractive index and optical absorption", "method": {"name": "r²SCAN+rVV10 by independent particles, moved to HSE06's gap, without excitons, local fields, phonons or spin–orbit coupling", "program": "dft", "known_error": "In our tests on 54 crystals with direct gaps over 1.2 eV, it missed the refractive index measured below the gap by 3% on average, while Abbe numbers were about a quarter too high, and absorption near the edge was often only half the measured."}, "notes": ["Local fields would lower the index and the absorption most for light polarised perpendicular to its chains. If p, d or f levels of Pt form a band edge, spin–orbit coupling mixes them, which can brighten a weak or forbidden transition, though not one that parity forbids.", "If this gap lies between the filled and the empty d levels of Pt, excitations within that shell can absorb light far below it.", "The onsets share the error of HSE06's gap. We have no test on such crystals, and in our tests on nine compounds of Pd, Pt or Ir without moments, none an oxide, fluoride or chloride, HSE06 missed the measured gap by 0.3 eV on average, either way.", "Coordinates of k are in the reciprocal axes of the conventional cell.", "The remaining notes are on the crystal's structure and ground state.", "In our tests on compounds of Rh, Ir, Pd, Pt or Au with oxygen or a halogen, the gap in r²SCAN+rVV10 was typically 30 to 50% narrower than HSE06's, which may itself be too wide."], "caution": "The crystal's structure or ground state is in some doubt; see the notes after the results.", "values": {"refractive_index_at_long_wavelengths": 2.02, "electronic_permittivity": 4.09, "refractive_index_at_589_nm": 2.15, "refractive_index_at_589_nm_by_polarisation": {"nearly perpendicular to the bc plane": 2.05, "along b": 2.12, "at 3° from c": 2.28}, "birefringence_at_long_wavelengths": 0.166, "birefringence_at_589_nm": 0.23, "abbe_number": 8.1, "onset_of_direct_absorption_at_1_per_μm_eV": 2.91, "onset_above_band_gap_eV": 0.04, "onset_of_direct_absorption_at_10_per_μm_eV": 2.99, "direct_absorption_at_589_nm_per_μm": 0, "efficiency_of_an_ideal_solar_cell_0.5_μm_thick_by_direct_absorption_percent": 5.6}, "structure": {"cell": {"a": 13.179, "b": 10.684, "c": 6.014, "beta": 112.8}, "sites": [["Pt", "4e", 0, 0.0809, 0.25], ["H", "8f", 0.1235, 0.4801, 0.8358], ["Cl", "8f", 0.1075, 0.0782, 1.0195], ["Cl", "8f", 0.1123, 0.2304, 0.4933], ["Cl", "8f", 0.1368, 0.4098, 1.0215]], "relaxed_in": "r²SCAN+rVV10", "starting_structure": "a calculated one from the Alexandria database"}, "ground_state": {"method": "r²SCAN+rVV10", "program": "dft", "energy_above_hull_meV_per_atom": 14, "magnetic_order": "none"}, "notes_on_the_results": {"notes": ["Every transition is moved up by 1.07 eV, which makes the least direct gap 2.91 eV, as in HSE06. The band gap in HSE06 is 2.87 eV, and without phonons nothing is absorbed between the two.", "The transition across r²SCAN+rVV10's least direct gap, at the zone-boundary point k = (0.5, 0.5, 0), is weak: its Kane energy 2|p|²/m is 0.06 eV, as a mean over polarisations. The first transition at that point whose mean Kane energy is 1 eV or more lies 2.44 eV higher. But absorption is strong just above that gap, so the transition across the least direct gap doesn't describe the edge.", "The polarisations' onsets lie close together: their spread, from where one reaches 1 per μm to where all do, is 0.04 eV.", "Up to 10 eV, the mean ε₂, smoothed by 0.1 eV, has peaks of 3.3 at 3.9 eV, 7.5 at 5.6 eV and 2.5 at 6.7 eV.", "Sunlight (AM1.5G) offers 2.6 mA/cm² above the band gap of 2.87 eV, of which a film 500 nm thick on a mirror, with no reflection at its front, absorbs 2.4. With only the radiative loss of a perfect absorber with that gap, a film's efficiency would be 5.6%.", "The remaining notes are on the crystal's structure and ground state.", "The crystal's relaxation moved far from the starting structure."]}, "run_times": {"this_property": ["HSE06 single point with band energies (18 atoms, 30 k-points, bands at 5 k-points): 55 s on 16 vCPUs (Intel Xeon).", "r²SCAN+rVV10 single point with independent-particle optics (18 atoms, 45 k-points, 146 bands, k·p interpolation between the k-points): 1.8 min on 4 vCPUs (Intel Xeon).", "r²SCAN+rVV10 single point with independent-particle optics (18 atoms, 45 k-points, 1 k-point for the optics, 40 empty bands): 44 s on 4 vCPUs (Intel Xeon).", "Together these used 25 vCPU-minutes."]}}